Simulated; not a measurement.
{"formula": "Sr4GaP4", "space_group": "P4_2/nmc", "property": "relaxed structure and formation energy", "method": {"name": "r²SCAN+rVV10", "program": "dft"}, "notes": ["A learned potential took the relaxation's first steps, and DFT finished it. No distortion of lower symmetry was looked for, except any that an order of spins or orbitals brings, so the crystal may be unstable against one.", "The hull is built from a list of measured and predicted phases of these elements, in the same method. Most of those were relaxed by a learned potential and then loosely by DFT, which in a few left the potential's cell as it was.", "The states at the Fermi level are averaged over about 0.1 eV.", "Our list of phases has no other structure of this formula, so none was compared."], "values": {"formation_energy_eV_per_atom": -1.133, "energy_above_hull_meV_per_atom": 77, "cohesive_energy_eV_per_atom": 3.91, "band_gap_eV": 0.0, "states_at_fermi_level_per_eV_per_atom": 0.57, "unenhanced_sommerfeld_coefficient_mJ_per_K2_per_mol_of_atoms": 1.34, "density_g_per_cm3": 3.72, "volume_Å3_per_atom": 27.02, "magnetic_order": "none", "dimensions_of_bonding": 3, "is_polar": false, "nearest_neighbours_Å": {"Ga–P": 2.4, "Sr–Ga": 3.07}, "neighbours": {"Sr": "1 Ga at 3.07 Å and 6 P (3 at 3.11, 2 at 3.16 and 1 at 3.30 Å) [SrP₆ octahedron, angles 73 to 98°]", "Ga": "4 P at 2.40 Å and 4 Sr at 3.07 Å [GaP₄ tetrahedron, angles 107 to 114°]", "P": "1 Ga at 2.40 Å and 6 Sr (3 at 3.11, 2 at 3.16 and 1 at 3.30 Å)"}, "lowest_mixture_of_other_formulas": [{"formula": "Sr3GaP3", "space_group": "Cmce", "share_of_atoms": 0.778, "formation_energy_eV_per_atom": -1.195}, {"formula": "SrP", "space_group": "P-62m", "share_of_atoms": 0.222, "formation_energy_eV_per_atom": -1.258, "structure_is_from": "the Materials Project"}], "energy_above_that_mixture_meV_per_atom": 77}, "structure": {"origin_choice": 2, "cell": {"a": 8.738, "c": 6.37}, "sites": [["Sr", "8g", 0.25, 0.0179, 0.5608], ["Ga", "2a", 0.75, 0.25, 0.75], ["P", "8g", 0.25, 0.5195, 0.0455]], "relaxed_in": "r²SCAN+rVV10", "before_relaxation": {"source": "a calculated one from the Alexandria database", "space_group": "P4_2/nmc", "origin_choice": 2, "cell": {"a": 8.795, "c": 6.42}, "sites": [["Sr", "8g", 0.25, 0.0178, 0.5611], ["Ga", "2a", 0.75, 0.25, 0.75], ["P", "8g", 0.25, 0.519, 0.0447]]}}, "notes_on_the_results": {"notes": ["Through its 6 P, Sr shares a face with 1 Ga, edges with 12 Sr, and corners with 6 Sr (Sr–P–Sr 166 to 168°) and 3 Ga. Through its 4 P, Ga shares faces with 4 Sr, and corners with 12 Sr.", "The formation energy is relative to fcc Sr (ferromagnetic in r²SCAN+rVV10, unlike the real metal; the moments lower that metal by about 8 meV per Sr atom), α-Ga and black P (measured enthalpies usually start from red P or else from white P, which lies higher).", "No lower state came from starting with parallel or opposed spins."], "on_the_method": {"known_error": "On compounds with a large volume per atom in our tests, it missed measured formation enthalpies by 0.06 eV per atom and volumes by 1.7% on average. Its competing phases and elements may have used any of our builds. Put on one zero, their energies agreed within 0.13 meV per atom in nine of ten, but about one magnetic run in fifty ended in another state."}}, "run_times": {"relaxation_and_ground_state": ["The learned potential PET-MAD, first guess at the structure, which DFT may not use (18 atoms): 15 s on 4 vCPUs (AMD EPYC).", "r²SCAN+rVV10 single point, 2 runs (18 atoms): 13 s (72 k-points, light settings) and 24 s (24 k-points, spin-polarised) on 4 vCPUs (Intel Xeon).", "r²SCAN+rVV10 single point, 8 runs (18 atoms): from 11 s to 47 s (both of those: 72 k-points, spin-polarised, light settings) on 16 vCPUs (Intel Xeon), summing to 3.0 min.", "r²SCAN+rVV10 relaxation (18 atoms, 72 k-points, 4 steps): 24 s on 16 vCPUs (Intel Xeon).", "r²SCAN+rVV10 single point with band energies (18 atoms, 96 k-points, bands at 58 k-points): 20 s on 16 vCPUs (Intel Xeon).", "Together these used 64 vCPU-minutes."]}}